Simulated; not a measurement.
{"formula": "NaRaH3", "space_group": "Pm-3m", "property": "relaxed structure and formation energy", "method": {"name": "r²SCAN", "program": "dft", "known_error": "On compounds other than oxides and halides in our tests, it missed measured formation enthalpies by 0.06 eV per atom and volumes by 1.6% on average."}, "notes": ["A learned potential took the relaxation's first steps, and DFT finished it. No distortion of lower symmetry was looked for, except any that an order of spins or orbitals brings, so the crystal may be unstable against one.", "The values with spin–orbit coupling rest on a further run, with no atom moved. All the others leave it out.", "The hull is built from a list of measured and predicted phases of these elements, in the same method. Most of those were relaxed by a learned potential and then loosely by DFT, which in a few left the potential's cell as it was.", "The formation energy leaves out zero-point energy, which matters with so much hydrogen.", "The formation energy is relative to bcc Na, bcc Ra and H₂ molecules.", "Our list of phases has no other structure of this formula, so none was compared.", "Nearly all the compounds of Ra from which the hull is built are copies of like elements' compounds, so a missing competing phase is likelier than usual.", "Radium has no stable isotope, so this crystal is radioactive.", "The gap in r²SCAN is typically 20 to 30% too narrow, by our tests."], "values": {"formation_energy_eV_per_atom": -0.438, "energy_above_hull_meV_per_atom": 0, "cohesive_energy_eV_per_atom": 2.35, "band_gap_eV": 2.82, "gap_is_direct": false, "least_direct_gap_eV": 3.48, "density_g_per_cm3": 5.13, "volume_Å3_per_atom": 16.32, "magnetic_order": "none", "formation_energy_with_spin_orbit_eV_per_atom": -0.437, "band_gap_with_spin_orbit_eV": 2.83, "least_direct_gap_with_spin_orbit_eV": 3.32, "dimensions_of_bonding": 3, "is_polar": false, "nearest_neighbours_Å": {"Na–H": 2.17, "Ra–H": 3.07}, "neighbours": {"Na": "6 H at 2.17 Å [NaH₆ octahedron]", "Ra": "12 H at 3.07 Å [RaH₁₂ cuboctahedron]", "H": "2 Na at 2.17 Å (180° apart) and 4 Ra at 3.07 Å"}, "shortest_distances_of_other_pairs_Å": {"Na–Ra": 3.76}, "lowest_mixture_of_other_formulas": [{"formula": "RaH2", "space_group": "Pnma", "share_of_atoms": 0.6, "formation_energy_eV_per_atom": -0.536, "structure_is_by_analogy": true}, {"formula": "NaH", "space_group": "Fm-3m", "share_of_atoms": 0.4, "formation_energy_eV_per_atom": -0.288, "structure_is_from": "the Materials Project"}], "energy_above_that_mixture_meV_per_atom": -1}, "structure": {"cell": {"a": 4.338}, "sites": [["Na", "1a", 0, 0, 0], ["Ra", "1b", 0.5, 0.5, 0.5], ["H", "3d", 0.5, 0, 0]], "relaxed_in": "r²SCAN", "before_relaxation": {"source": "a guess, made by putting other elements into another crystal's structure, with its cell estimated from like compounds, by learned potentials and a fit to DFT's volumes", "space_group": "Pm-3m", "cell": {"a": 4.319}, "sites": [["Na", "1a", 0, 0, 0], ["Ra", "1b", 0.5, 0.5, 0.5], ["H", "3d", 0.5, 0, 0]]}}, "notes_on_the_results": {"notes": ["Through its 6 H, Na shares faces with 8 Ra, and corners with 6 Na (Na–H–Na 180°). Through its 12 H, Ra shares faces with 8 Na and 6 Ra, and corners with 12 Ra.", "The relaxed crystal is itself among the listed phases, one built by analogy with a form of LiBaH₃.", "No moments survive from a start with parallel spins.", "The band gap is indirect, from X to M. The least direct gap lies at M."]}, "run_times": {"relaxation_and_ground_state": ["The learned potential PET-MAD, first guess at the structure, which DFT may not use (5 atoms): 12 s on 4 vCPUs (Intel Xeon).", "r²SCAN single point, 3 runs (5 atoms): from 1 s (5×5×5 k-mesh) to 3 s (500 k-points) on 4 vCPUs, summing to 6 s.", "r²SCAN relaxation (5 atoms, 108 k-points, 3 steps): 5 s on 4 vCPUs (Intel Xeon).", "r²SCAN single point with band energies, 2 runs (5 atoms, 108 k-points): 3 s (bands at 49 k-points) and 6 s (bands at 19 k-points) on 4 vCPUs (Intel Xeon).", "r²SCAN+SOC single point with band energies (5 atoms, 5×5×5 k-mesh, bands at 10 k-points): 5 s on 4 vCPUs (AMD EPYC).", "Together these used 2.5 vCPU-minutes."]}}